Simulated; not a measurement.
{"formula": "ZrVRu2", "space_group": "Fm-3m", "property": "magnetic ground state among collinear orders", "method": {"name": "r²SCAN", "program": "dft", "known_error": "On metals of V to Ni other than oxides and halides in our tests, it told rightly whether a magnet has a net moment or is an antiferromagnet in 82 of 96, made strong magnets' net moments 14% too large on average, and gave moments to 13 of 22 that have no magnetic order. Its competing phases and elements may have used any of our builds. Put on one zero, their energies agreed within 0.13 meV per atom in nine of ten, but about one magnetic run in fifty ended in another state."}, "notes": ["The moments are spins alone, and a site's is that within a sphere whose radius is about 0.4 of its atom's shortest bond.", "Plain r²SCAN's moments in the antiferromagnetic metals that we tested were about right where the measured ones are large, but 1 to 2 μB too high where those are about 2 μB or less. Plain r²SCAN also gives moments, small or large, to many metals that have no magnetic order."], "caution": "Some of these results are doubtful; see the notes after them.", "values": {"magnetic_order": "antiferromagnetic", "kind_of_order_is_decided_in_this_method": true, "net_moment_μB_per_formula_unit": 0.0, "site_moments_μB": {"V": [1.16, -1.16]}, "list_of_orders": [{"order": "the ground state's order (spins opposed in 2/3 of the V–V pairs at 4.44 Å and 1/3 at 6.27 Å)", "energy_meV_per_magnetic_atom": -66}, {"order": "spins opposed in 2/3 of the V–V pairs at 4.44 Å and none at 6.27 Å", "energy_meV_per_magnetic_atom": -65}, {"order": "spins opposed in 7/12 of the V–V pairs at 4.44 Å and half at 6.27 Å", "energy_meV_per_magnetic_atom": -54}, {"order": "spins opposed in half of the V–V pairs at 4.44 Å and all at 6.27 Å", "energy_meV_per_magnetic_atom": -51}, {"order": "parallel spins", "energy_meV_per_magnetic_atom": 0}]}, "structure": {"cell": {"a": 6.273}, "sites": [["Zr", "4a", 0, 0, 0], ["V", "4b", 0.5, 0.5, 0.5], ["Ru", "8c", 0.25, 0.25, 0.25]], "relaxed_in": "r²SCAN", "starting_structure": "a calculated one from the Alexandria database"}, "ground_state": {"method": "r²SCAN", "program": "dft", "energy_above_hull_meV_per_atom": 111}, "notes_on_the_results": {"notes": ["By their coarse meshes of k-points, the list's energies can be several meV off.", "Spins are opposed in 2/3 of the V–V pairs at 4.44 Å and in 1/3 at 6.27 Å.", "This is the lowest state found from six collinear starts. The list's distances and energies, per V, are from rougher runs with fewer k-points, on the structure relaxed from parallel spins. With the two compared states relaxed and with the full k-points, this state lies 72 meV per V below parallel spins. The list leaves out the state without moments, which lies at +81.", "In its magnetic order, a distortion strains the crystal by up to 0.9%, which is averaged out in the structure that is given."]}}